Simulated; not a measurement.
{"formula": "Co4NiPt", "space_group": "Pmmm", "property": "orbital make-up of the electronic states", "method": {"name": "r²SCAN, with Löwdin's projections of the states", "program": "our DFT code", "known_error": "In our tests on 61 crystals, our DFT code and VASP agreed within 0.05 eV on a centre and 1 point on a share nine times in ten, but another choice of orbitals often changes a share by 10 to 60% of itself, and typically moves a centre by 0.1 eV, or by 0.3 for an early metal's d and 0.7 for a metal's p."}, "notes": ["Our DFT code projects the states on free atoms' orbitals, made orthogonal by Löwdin's method, and our own script averages over energy, so counts and shares are approximate.", "A shell's centre is the mean energy of the middle 80% of its filled states, over all its element's atoms, and its marks are the means around their 10% and 90% points. Its count includes its share of the bonds, so a formally empty shell has one too.", "Energies are from the Fermi level, and states are counted down to −12 eV. A shell may have gaps between its marks, so its centre is a mean and needn't be a level. Weight in a distant band can pull a mark far out, and the centre too.", "Densities of states are of both spins, and are converged to about 5%, except beside narrow peaks and in dips. Those at the Fermi level are averaged over about 0.1 eV, so beside a steep edge they take in its tail.", "The rest of the states lies in shells that aren't named, such as most elements' outer s, or in no orbital, as between the atoms. Most metals' empty p shells aren't projected on, so their neighbours' counts and shares take in part of that weight.", "These states are calculated without spin–orbit coupling, which would split Pt 5d.", "The remaining notes are on the crystal's structure and ground state.", "r²SCAN puts the magnetic metals Cr, Fe and Co too low in energy beside many of their compounds, so one that has been made can seem unstable, most of all where that element is among its competing phases.", "r²SCAN can give a metal moments that are too large, or that the real one lacks, and can choose the wrong order."], "structure": {"cell": {"a": 2.576, "b": 3.504, "c": 7.73}, "sites": [["Co", "2q", 0, 0, 0.3124], ["Co", "2t", 0.5, 0.5, 0.1589], ["Ni", "1a", 0, 0, 0], ["Pt", "1h", 0.5, 0.5, 0.5]], "relaxed_in": "r²SCAN", "starting_structure": "a calculated one from the Alexandria database"}, "values": {"filled_shells": {"Co 3d": {"electrons_per_atom": 7.7, "centre_eV": -2.87, "lower_mark_eV": -5.1, "upper_mark_eV": -0.8}, "Ni 3d": {"electrons_per_atom": 8.8, "centre_eV": -2.44, "lower_mark_eV": -4.4, "upper_mark_eV": -0.9}, "Pt 5d": {"electrons_per_atom": 9.0, "centre_eV": -4.1, "lower_mark_eV": -6.4, "upper_mark_eV": -1.3}}, "states_at_the_fermi_level_per_eV_per_atom": 0.94, "mean_states_per_eV_per_atom_in_ranges_from_the_fermi_level": {"−1.5 to 0 eV": 1.16, "−0.3 to 0 eV": 1.03, "0 to 0.3 eV": 0.99, "0 to 1.5 eV": 1.06}, "shares_at_the_fermi_level_percent": {"Co 3d": 67, "Ni 3d": 15, "Pt 5d": 7, "the rest": 11}, "states_at_the_fermi_level_per_eV_per_atom_of_its_element": {"Co 3d": 0.95, "Ni 3d": 0.87, "Pt 5d": 0.39}}, "ground_state": {"method": "r²SCAN", "program": "our DFT code", "energy_above_hull_meV_per_atom": 84, "magnetic_order": "ferromagnetic"}, "notes_on_the_results": {"notes": ["Within 1.5 eV of the Fermi level the density of states, per eV and atom and averaged over about 0.1 eV, is highest (2.05) at the lower end of that range. Within 1.5 eV of the Fermi level it is lowest (0.37) at the upper end of that range."]}, "run_times": {"this_property": ["Our DFT code, r²SCAN single point with density of states (6 atoms, 700 k-points, 4,275-point k-mesh for the density of states, spin-polarised): 29 s on 16 vCPUs (AMD EPYC)."]}}